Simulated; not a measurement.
{"formula": "Ba2TiGe2O8", "space_group": "P4bm", "property": "surface energy and band edges", "of": {"face": "(1 0 0)", "termination": "O, with Ba at 1.13 Å beneath it as cut"}, "method": {"name": "r²SCAN on a slab", "program": "dft"}, "notes": ["The cut isn't flat, but goes round some atoms.", "The cut breaks 12.8 Ba–O (2.72 to 2.81 Å) and 4.3 Ti–O (1.97 Å) bonds per nm², besides 4.3 Ba–O (3.50 Å) contacts, for the two new faces together.", "The slab is bare and stoichiometric. A learned potential (PET-OMat) chose its cut and starting positions, from which r²SCAN relaxed it, with its middle held.", "The remaining notes are on the crystal's structure and ground state.", "A measured crystal that otherwise matches it is reported with a distortion to a lower symmetry, which the calculated one lacks.", "In a wide-gap oxide of Ti, V, Nb, Ta, Mo or W, the gap in r²SCAN is typically 0 to 15% below the measured edge of absorption, by our tests."], "caution": "Some of these results are doubtful; see the notes after them.", "structure": {"cell": {"a": 8.762, "c": 5.365}, "sites": [["Ba", "4c", 0.172, 0.672, 0], ["Ti", "2a", 0, 0, 0.4425], ["Ge", "4c", 0.3681, 0.8681, 0.4784], ["O", "2a", 0, 0, 0.7568], ["O", "2b", 0.5, 0, 0.3414], ["O", "4c", 0.3729, 0.8729, 0.7972], ["O", "8d", 0.0806, 0.1985, 0.3296]], "relaxed_in": "r²SCAN", "starting_structure": "a measured one from the Crystallography Open Database", "slab": {"atoms": 78, "thickness_A": 26.3, "surface_cell": {"a": 5.36, "b": 8.76, "gamma": 90.0}}}, "values": {"surface_energy_J_per_m2": null, "ionisation_energy_eV": null, "electron_affinity_eV": null}, "ground_state": {"method": "r²SCAN", "program": "dft", "energy_above_hull_meV_per_atom": 9, "magnetic_order": "none"}, "notes_on_the_results": {"notes": ["Those differ slightly, which adds to the error of any difference between the runs, and can by itself fail a check.", "More than 3.5 Å below the face, neighbouring atoms move 0.6 Å against each other as the slab relaxes, so it may no longer be a piece of this crystal. So its figures are unreliable, and none is given as a value.", "The remaining notes are on the crystal's structure and ground state.", "The crystal's relaxation began in space group Cmm2 with 26 atoms in the primitive cell, and ended within 0.03 Å of the higher symmetry of space group P4bm."], "on_the_method": {"known_error": "None applies, since it gives no value."}}, "run_times": {"this_property": ["The learned potential PET-OMat, first guess at the structure, which DFT may not use (26 atoms): 11 s on 4 vCPUs (AMD EPYC).", "The learned potential PET-OMat, screening and relaxations of candidate slabs, 5 runs: from 3.9 min (at most 128 atoms, 1 face) to 22 min (at most 128 atoms, 11 faces) on 16 vCPUs (AMD EPYC), summing to 56 min.", "r²SCAN single point, 13 runs: from 24 s (52 atoms, 8 k-points, cell with vacuum) to 9.9 min (156 atoms, 28 k-points, cell with vacuum) on 16 vCPUs (AMD EPYC), summing to 25 min.", "r²SCAN single point, 6 runs: from 27 s (26 atoms, 45 k-points) to 49 s (52 atoms, 16 k-points) on 4 vCPUs (AMD EPYC), summing to 3.5 min.", "r²SCAN relaxation in a fixed cell, 6 runs (cell with vacuum): from 29 s (52 atoms, 6 k-points, 7 steps) to 4.9 min (156 atoms, 4 k-points, 13 steps) on 16 vCPUs (AMD EPYC), summing to 9.7 min.", "r²SCAN single point with band energies, 3 runs (cell with vacuum): from 1.8 min (78 atoms, 8 k-points, bands at 18 k-points) to 4.1 min (156 atoms, 4 k-points, bands at 12 k-points) on 16 vCPUs (AMD EPYC), summing to 8.6 min.", "r²SCAN single point with band energies (26 atoms, 16 k-points, bands at 1 k-point): 17 s on 4 vCPUs (AMD EPYC).", "HSE06 single point with band energies (26 atoms, 16 k-points, bands at 5 k-points): 52 s on 16 vCPUs (AMD EPYC).", "HSE06 single point, 2 runs (cell with vacuum): 66 s (52 atoms, 3 k-points) and 2.5 min (104 atoms, 2 k-points) on 16 vCPUs (AMD EPYC).", "r²SCAN single point, 2 runs (78 atoms, cell with vacuum): 3.1 min (9 k-points) and 21 min (49 k-points) on 16 vCPUs (AMD EPYC).", "Together these used 34 vCPU-hours.", "These runs were for 5 cuts of its faces together."]}}